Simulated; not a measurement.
{"formula": "Tl3Ce2BiSe6", "space_group": "C2/m", "property": "band gap", "method": {"name": "HSE06, without phonons or spin–orbit coupling", "program": "dft", "known_error": "We have no test on such magnets, and in our tests on 44 magnetic insulators of 3d metals HSE06 missed the measured gap by 0.7 eV on average."}, "notes": ["Spin–orbit coupling, which is left out, may narrow or close this gap.", "In our tests on 266 insulators with bismuth, it took 0.45 eV off the gap in the median, and up to 1.7.", "HSE06 with spin–orbit coupling isn't set up here for magnets.", "Coordinates of k are in the reciprocal axes of the conventional cell.", "The remaining notes are on the crystal's structure and ground state.", "r²SCAN leaves the 4f electron of trivalent Ce at the Fermi level, which can make an insulator a metal. A partly filled 4f shell has several states in r²SCAN, and a calculation can end in one that is up to 0.1 eV per atom above the lowest.", "The ground state's two gaps alone don't show whether spin–orbit coupling has inverted the bands.", "r²SCAN+rVV10 can choose the wrong magnetic order, or give one to a crystal that really has none."], "caution": "The crystal's structure or ground state is in some doubt; see the notes after the results.", "structure": {"cell": {"a": 7.458, "b": 12.921, "c": 7.995, "beta": 108.11}, "sites": [["Tl", "2a", 0, 0, 0], ["Tl", "4g", 0, 0.3315, 0], ["Ce", "4h", 0, 0.1664, 0.5], ["Bi", "2d", 0, 0.5, 0.5], ["Se", "4i", 0.2407, 0, 0.7167], ["Se", "8j", 0.2369, 0.3343, 0.7138]], "relaxed_in": "r²SCAN+rVV10", "starting_structure": "a calculated one from the Alexandria database"}, "values": {"band_gap_eV": 1.39, "gap_type": "indirect", "valence_top_at": "zone-boundary point k = (0, 0, 0.5)", "conduction_bottom_at": "zone-boundary point k = (0, 1, 0)", "least_direct_gap_eV": 2.12, "least_direct_gap_at": "zone-boundary point k = (0, 1, 0)", "band_gap_with_spin_orbit_eV": null}, "ground_state": {"method": "r²SCAN+rVV10", "program": "dft", "energy_above_hull_meV_per_atom": 3, "band_gap_eV": 0.52, "band_gap_with_spin_orbit_eV": 0.12, "magnetic_order": "antiferromagnetic", "kind_of_order_is_decided_in_this_method": false}, "notes_on_the_results": {"notes": ["The remaining notes are on the crystal's structure and ground state.", "The magnetic order is undecided, since the lowest states are too close to rank with confidence.", "The gap depends on the order: in r²SCAN+rVV10 and on the same k-points, another state, with a net moment of 2.0 μB per formula unit, has a gap that is 0.08 eV narrower."]}, "run_times": {"this_property": ["HSE06 single point with band energies (12 atoms, 3×3×3 k-mesh, bands at 8 k-points, spin-polarised): 9.5 min on 16 vCPUs (Intel Xeon)."]}}